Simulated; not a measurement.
{"formula": "CaMgSi2O6", "space_group": "C2/c", "property": "point defect", "of": {"defect": "La on Ca's site"}, "method": {"name": "r²SCAN supercell at one k-point, searched from several starting structures in PBEsol, corrected for its size, and set against HSE06's band edges", "program": "VASP 6.6.1, with our DFT code for the band edges and the permittivity, and pydefect 0.10.1 for the correction"}, "notes": ["Charges from +1 to −1 were calculated, in a supercell of 60 atoms whose images lie 9.6 Å apart. There, at one mean-value k-point, away from Γ, VASP relaxed ten defect structures with PBEsol, and then, with r²SCAN, the best at each charge that the defect held. A relaxation stops, often at its first step in the second functional, once it is predicted to gain under 4 meV more in the first or 8 meV in the second, and that gain is counted. One that runs out of steps may have up to 50 meV left. The size correction (after Kumagai and Oba) uses a static permittivity of 6.0 to 7.0 by axis.", "Only the nearest neighbours are listed, so longer bonds may be left out.", "The remaining notes are on the crystal's structure and ground state.", "The gap in r²SCAN is typically 20 to 30% too narrow, by our tests."], "caution": "Some of these results are doubtful; see the notes after them.", "structure": {"cell": {"a": 10.012, "b": 9.699, "c": 5.505, "beta": 110.84}, "sites": [["Ca", "4e", 0, 0.107, 0.25], ["Mg", "4e", 0, 0.7601, 0.25], ["Si", "8f", 0.1996, 0.417, 0.1987], ["O", "8f", 0.1143, 0.2751, 0.1114], ["O", "8f", 0.1272, 0.096, 0.6861], ["O", "8f", 0.1547, 0.4882, 0.4315]], "relaxed_in": "r²SCAN", "starting_structure": "a calculated one from the Materials Project"}, "values": {"stable_charges": null, "transition_levels": null, "formation_energy_with_fermi_level_at_valence_band_top_eV": null, "formation_energy_with_fermi_level_in_mid_gap_eV": null}, "ground_state": {"method": "r²SCAN", "program": "our DFT code", "energy_above_hull_meV_per_atom": 80, "magnetic_order": "none"}, "notes_on_the_results": {"notes": ["The band edges are HSE06's, by our DFT code, 6.5 eV apart. Aligned by the mean electrostatic potential, HSE06's valence-band top lies 0.84 eV below r²SCAN's, and its conduction-band bottom 0.30 eV above r²SCAN's, whose gap is 5.36 eV with the supercell's settings. Unless it is said below, a deep level stays put while those edges move, so its depth changes by that edge's shift.", "The defect's levels aren't settled, since at a charge of −1 the whole cell rearranged. Started from the same rearrangement, the perfect supercell gains nothing that matters in PBEsol, so the rearrangement is the defect's own, and reaches too far for this cell.", "The study goes on without counting those runs of the defect, so none of the numbers below is settled. That leaves no calculated state at a charge of −1, though one there may be stable. It may lie far lower, so any formation energy below may be far too high, and any charge beyond those that were calculated is a guess. As the Fermi level rises through the gap, the defect's charge goes from +1 to 0. (+1/0) lies 5.20 eV above the valence-band top and 1.30 eV below the conduction-band bottom: its electron traps itself on and around one Si (one with 4 O neighbours). That comes from the closed shell's own orbital, counted from the band edge, which avoids the self-interaction that spreads such a carrier. This level moves with that edge, so HSE06's shift is no part of its depth. In our tests an electron that spreads this far over its neighbours came out up to 1 eV deeper than in HSE06, where that charge often wasn't stable.", "At a charge of +1, it has 6 O at 2.34 to 2.51 Å, where Ca had 6 O at 2.27 to 2.44 Å. At a charge of 0 the defect has the trapped electron. 37% of its orbital is on one Si, with 47% in all on three O nearby. The Si's 4 bonds to O, of 1.59 to 1.66 Å, lengthen by between 0.03 and 0.31 Å. At one O, the angle between its two bonds closes from 149° to 129°.", "Formation energy, not settled: −0.13 eV with the Fermi level in mid-gap (−3.38 eV at the valence-band top and 1.82 eV at the conduction-band bottom), under the conditions of growth that favour the defect most, with chemical potentials, counted from the elements at 0 K, of −3.25 eV for La and −2.71 eV for Ca, in equilibrium with elemental Si, solid CaSiO₃ from the Materials Project, solid La₂Si₂O₇ from the Materials Project and solid CaLa₄Si₃O₁₃ from the Materials Project. Where the energy is below zero, the defect would form until it had moved the Fermi level. These energies put the crystal 65 meV per atom above its competing phases of other formulas, so it is taken as level with them, which narrows the chemical potentials' range or fixes them.", "At a charge of 0 the defect can capture a hole from the valence-band top, which frees 5.20 eV. Its luminescence isn't settled, since its levels aren't, so these numbers are only for information. The atoms then move, by 6.2 amu^½ Å in mass-weighted distance, and give 3.08 eV to phonons, so the emission peaks at 2.12 eV. Of that relaxation, 0.46 eV is the correction for the cell's size, mostly for the ions' polarisation beyond it. The motion and its forces are only those within the cell. By the forces that set off that motion, the phonons' mean energy is 52 meV, and so the Huang–Rhys factor is 60. That makes the band 0.94 eV wide at half its height in the cold, and 1.08 eV at 300 K. The two states' parabolas cross 0.36 eV up, which is the classical barrier to capture without light. Any error in HSE06's gap passes into these energies.", "At a charge of −1 at least one starting structure didn't settle, or rearranged the whole cell, and is left out. Where La has a partly filled d or f shell, its levels are less sure, since r²SCAN misplaces such a shell.", "These further numbers aren't settled. A state at a charge of −1 isn't counted, since the whole cell rearranged. If it is counted, then by r²SCAN's own states, at +1, 0 and −1, without the trapped one, (+1/−1) lies 1.15 eV below the conduction-band bottom.", "The remaining notes are on the crystal's structure and ground state.", "The crystal lies 80 meV per atom above another structure of this formula, a measured one (COD 1000007) in space group C2/c too but with its atoms arranged differently."], "on_the_method": {"known_error": "Twenty donors' levels were 0.15 eV from measured ones on average, but the seven deeper than 0.1 eV were 0.4 off and the worst 1.4; formation energies were 0.5 eV off for Schottky and Frenkel pairs, nearly all in halides, and a like calculation of neutral oxygen vacancies was 0.8 eV off."}}, "run_times": {"this_property": ["Our DFT code, r²SCAN single point (20 atoms, 36 k-points): 12 s on 4 vCPUs (AMD EPYC).", "Our DFT code, HSE06 single point with band energies (20 atoms, 24 k-points, bands at 1 k-point): 49 s on 16 vCPUs (AMD EPYC).", "Our DFT code, r²SCAN single point with band energies (20 atoms, 75 k-points, bands at 4 k-points): 17 s on 4 vCPUs (AMD EPYC).", "Our DFT code, r²SCAN DFPT Γ-point phonons, permittivity and Born charges with their ground state (20 atoms, 36 k-points, further k-points of its own for the field's response): 26 s on 16 vCPUs (AMD EPYC).", "pydefect, finite-size charge corrections, 15 runs: 2 to 3 s each on 4 vCPUs (AMD EPYC), summing to 38 s.", "Its runs, timed or not, include those on the perfect crystal, and any on an element, but not those behind its hull of competing phases."]}}